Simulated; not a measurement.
{"formula": "Li2WSiN4", "space_group": "I-4", "property": "refractive index and optical absorption", "method": {"name": "r²SCAN by independent particles, moved to HSE06's gap, without excitons, local fields, phonons or spin–orbit coupling", "program": "dft", "known_error": "In our tests on 54 crystals with direct gaps over 1.2 eV, it missed the refractive index measured below the gap by 3% on average, while Abbe numbers were about a quarter too high, and absorption near the edge was often only half the measured."}, "notes": ["If p, d or f levels of W form a band edge, spin–orbit coupling mixes them, which can brighten a weak or forbidden transition, though not one that parity forbids.", "The onsets share the error of HSE06's gap. In our tests on 150 semiconductors to which it gave 1 to 4 eV, HSE06 missed the measured gap by 0.3 eV on average, and was up to about 1 eV too narrow in ionic ones.", "Coordinates of k are in the reciprocal axes of the conventional cell.", "The remaining notes are on the crystal's structure and ground state.", "The gap in r²SCAN is typically 20 to 30% too narrow, by our tests."], "values": {"refractive_index_at_long_wavelengths": 2.25, "electronic_permittivity": 5.08, "refractive_index_at_589_nm": 2.33, "refractive_index_at_589_nm_by_polarisation": {"across c": 2.31, "along c": 2.38}, "birefringence_at_long_wavelengths": 0.067, "birefringence_at_589_nm": 0.072, "abbe_number": 22, "onset_of_direct_absorption_at_1_per_μm_eV": 4.2, "onset_above_band_gap_eV": 0.43, "onset_of_direct_absorption_at_10_per_μm_eV": 4.76, "direct_absorption_at_589_nm_per_μm": 0, "efficiency_of_an_ideal_solar_cell_0.5_μm_thick_by_direct_absorption_percent": 0.0}, "structure": {"cell": {"a": 4.662, "c": 8.383}, "sites": [["Li", "2a", 0, 0, 0], ["Li", "2c", 0, 0.5, 0.25], ["W", "2b", 0, 0, 0.5], ["Si", "2d", 0, 0.5, 0.75], ["N", "8g", 0.1887, 0.2638, 0.6286]], "relaxed_in": "r²SCAN", "starting_structure": "a calculated one from the Alexandria database"}, "ground_state": {"method": "r²SCAN", "program": "dft", "energy_above_hull_meV_per_atom": 29, "magnetic_order": "none"}, "notes_on_the_results": {"notes": ["Every transition is moved up by 0.84 eV, which makes the least direct gap 3.89 eV, as in HSE06. The band gap in HSE06 is 3.77 eV, and without phonons nothing is absorbed between the two.", "The transition across r²SCAN's least direct gap, at the zone-boundary point k = (0, 0, 1), is forbidden or nearly so: its Kane energy 2|p|²/m is under 0.01 eV. The first transition at that point whose mean Kane energy is 1 eV or more lies 1.16 eV higher.", "Direct absorption that is under 1 per μm, but can still matter in a thick piece, begins at the least direct gap of 3.89 eV.", "The polarisations' onsets lie close together: their spread, from where one reaches 1 per μm to where all do, is 0.05 eV.", "Up to 11 eV, the mean ε₂, smoothed by 0.1 eV, has peaks of 8.3 at 6.0 eV, 6.8 at 7.2 eV, 6.4 at 7.7 eV and 5.2 at 9.1 eV.", "Spin–orbit coupling, which is left out, narrows the band gap by 0.07 eV, but hardly changes the least direct one."]}, "run_times": {"this_property": ["HSE06 single point with band energies (8 atoms, 5×5×5 k-mesh, bands at 3 k-points): 15 s on 16 vCPUs (Intel Xeon).", "r²SCAN single point with independent-particle optics (8 atoms, 6×6×6 k-mesh, 49 bands, k·p interpolation between the k-points): 34 s on 4 vCPUs (Intel Xeon).", "r²SCAN single point with independent-particle optics (8 atoms, 6×6×6 k-mesh, 1 k-point for the optics, 18 empty bands): 17 s on 4 vCPUs (Intel Xeon).", "Together these used 7.4 vCPU-minutes."]}}